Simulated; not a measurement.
{"formula": "Eu2GeI6", "space_group": "P-31m", "property": "magnetic ordering temperature, exchange couplings and magnons", "method": {"name": "r²SCAN+U (U = 5.4 eV on Eu) linear response, with a classical Monte Carlo", "program": "The DFT code and UppASD 6.0.2", "known_error": "It gave 0.5 to 2.9 times the measured one, and came within a quarter for none."}, "notes": ["These values belong to the calculated collinear order, which may well not be the real one, and another order would have others.", "The spins are turned slightly, with all the electrons free to relax, and the energy is mapped on E = −Σ J e·e over pairs of unit vectors, so a positive J favours parallel spins.", "The model leaves out anisotropy, which can hold a collinear order against a small gain.", "The Curie–Weiss temperature is much rougher than an ordering temperature, and can have the wrong sign where couplings compete.", "A coupling's neighbours are the number of such pairs that an atom of its first site has, on average.", "With the same couplings, quantum spins S would have mean-field and Curie–Weiss temperatures (S + 1)/S times as large as these classical ones.", "The model leaves out the spins' dipolar energy, which matters where they order at a few kelvin.", "With a U the couplings and magnons may still be too strong. Classical spins order too low, which can hide that in the temperature.", "The values leave out spin–orbit coupling.", "The remaining notes are on the crystal's structure and ground state.", "r²SCAN can make the volume of a compound of divalent Eu 5% too small.", "r²SCAN puts europium's filled 4f states too high, so the real gap may be much wider than r²SCAN's.", "With spin–orbit coupling a gap in r²SCAN+rVV10 is usually too narrow, so it needn't be nearer the real one than the gap without.", "r²SCAN+rVV10 can choose the wrong magnetic order, or give one to a crystal that really has none."], "caution": "Some of these results are doubtful; see the notes after them.", "values": {"curie_temperature_K": null, "mean_field_temperature_K": null, "curie_weiss_temperature_K": 4.2, "model_keeps_the_order": false, "magnon_bandwidth_meV": null, "mean_spins_with_what_they_induce_μB": {"Eu": 7.0}, "chief_couplings": [{"pair": "Eu–Eu", "distance_Å": 4.51, "neighbours": 3, "J_meV": 0.4}, {"pair": "Eu–Eu", "distance_Å": 9.03, "neighbours": 3, "J_meV": -0.03}]}, "structure": {"cell": {"a": 7.82, "c": 6.978}, "sites": [["Eu", "2c", "1/3", "2/3", 0], ["Ge", "1a", 0, 0, 0], ["I", "6k", 0.314, 0, 0.2554]], "relaxed_in": "r²SCAN+rVV10", "starting_structure": "a guess, made by putting other elements into another crystal's structure, and relaxing or resizing it with learned potentials"}, "ground_state": {"method": "r²SCAN+rVV10", "program": "dft", "energy_above_hull_meV_per_atom": 18, "magnetic_order": "ferromagnetic", "kind_of_order_is_decided_in_this_method": false}, "notes_on_the_results": {"notes": ["Europium's couplings are weak, so they can be sensitive to the PAW data, to the U, and to the orbitals on which that acts, which here are orthogonalised pseudo-atomic ones.", "In this calculation it is an insulator.", "All of one atom's couplings add up to: Eu +1.08 meV. The model fades them out between 7 and 14 Å, and each sum is of the faded ones, though the chief couplings are given whole.", "Cooled in UppASD, the model ends in another collinear order, 0.06 meV per spin below this order. That gain is 9.6% of the cooled state's energy. In that state the Eu–Eu pairs at 8.31 Å that are parallel in this order have a mean cosine of −1.00, and the Eu–Eu pairs at 10.48 Å that are parallel in this order have a mean cosine of −1.00.", "In a classical Monte Carlo (UppASD) the cooled state orders at 2.3 K, against 4.6 K in mean field. Since that state isn't the collinear order that was calculated, neither of its temperatures is given as a value.", "The response is on a k-mesh of 80 points, with a smearing of 0.05 eV.", "The remaining notes are on the crystal's structure and ground state.", "The magnetic order is undecided, since the lowest states are too close to rank with confidence."]}, "run_times": {"this_property": ["r²SCAN+U single point (9 atoms, 4×4×4 k-mesh, spin-polarised, light settings): 27 s on 4 vCPUs (Intel Xeon).", "r²SCAN+U single point with exchange couplings (9 atoms, 80 k-points, spin-polarised): 14 min on 4 vCPUs (Intel Xeon).", "UppASD, classical Heisenberg Monte Carlo temperature scan with the model's ground state (2 spins and 64 couplings per cell, supercells of some thousands of spins): 83 s on 2 vCPUs (Intel Xeon).", "Together these used 62 vCPU-minutes."]}}